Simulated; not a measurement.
{"property": "hyperfine couplings of a paramagnetic defect, as ESR and ENDOR would see them", "host": "α-Al₂O₃", "formula": "Al2O3", "defect": "Y on a site of Al next to a vacancy of O", "symbol": "Y_Al–v_O", "charge": 1, "spin_S": "1/2", "method": "Every coupling is calculated by DFT, and not measured, in the plane-wave PAW program VASP 6.6.1 (a patched build), with the tensors as in Szász, Hornos, Marsman and Gali (Phys. Rev. B 88, 075202). Each is under its method's name: the screened hybrid HSE06; DD-PBE0, an unscreened hybrid with a share of 1/ε∞ = 0.322 of exact exchange (with ε∞ from r²SCAN in our DFT code); the meta-GGA r²SCAN; or the GGA PBEsol. With less exact exchange a trapped carrier tends to spread further. The cell has 190 sites, on r²SCAN's lattice from our DFT code, with the Γ point alone, a cutoff of 400 eV and the PAW files Al_GW, O and Y_sv. The starting structure and the spin came from an earlier search over sites, shapes and spins, in r²SCAN and HSE06 in our DFT code. HSE06 relaxed it at that spin, aiming at forces under 0.05 eV/Å. Each method was then made self-consistent at that one structure and spin, from HSE06's orbitals. The contact term includes VASP's perturbative term for the core's polarisation at O, which VASP finds with a GGA's potential in every method. It leaves out the frozen core's polarisation at Al and Y. The calculation is scalar-relativistic, with no spin–orbit coupling, and so has no g shift and no orbital term. It has no vibrations either. Nuclear spins, moments and abundances are from EasySpin's table, after Stone (IAEA INDC(NDS)-0658 and 0650).", "lab_check": "For nuclei other than transition-metal guests' own, the method passed its check against 73 measured couplings of 45 centres: HSE06's median error in a coupling's size was 7%, with 65 within 30%. DD-PBE0's was 7%, r²SCAN's 10% and PBEsol's 19%. HSE06's median error in 16 measured quadrupole couplings' sizes was 8%, and 58 of 71 centres had the point group of their source's model. Signs weren't checked, and many of the measured values were read from abstracts or from others' tables. Another 8 measured centres have no finished calculation.", "known_error": "In tests in HSE06 on a few centres, the largest coupling of the atom with the most spin changed by up to 7% in a cell twice as large (5 centres, in SiC, AlN, Si₃N₄ and HfO₂), by up to 3% with a higher cutoff and finer grids (9 centres), and by under 1% when relaxed further (10). In the first two of those tests, weaker couplings changed by up to 11% and 6%. All of those were at the Γ point. For five more centres in smaller cells of InGaZnO₄, In₂O₃ and ZnO, three of them at a mean-value point, the higher cutoff and finer grids changed none by over 4%. In narrower gaps the spin reaches further, and the errors are larger: for Se⁺ in Si, in PBEsol, 512 sites on a mesh changed the nearest Si's coupling by about 20%, and a weaker one by over a factor of two. Each PAW file was tested on a few small radicals or free ions, against all-electron X2C in PySCF in the same functional, with the coupling's operator by our own code. Each isotope below has VASP's error in a for the worst test with s-like spin, and for the worst with pure p or d spin, whose a comes from polarisation alone, where there was such a test. Those errors are percentages of the all-electron HSE06 value, and a positive one lies on the side away from zero. With p or d spin, much of r²SCAN's and PBEsol's difference from HSE06 in a is this error in the core's treatment, so b and the atoms' spins compare the functionals more fairly. The field gradients weren't tested in that way. Quadrupole couplings of B, Zn, Ga, Ge and In may be somewhat off. Searching 61 defects again, with three times the random moves, found a lower state at 7 of their 183 stable charges (4%).", "definitions": "Couplings are for H = S·A·I, with the state's whole spin S, and include the sign of the isotope's magnetic moment. The isotropic part a is the contact term. The axial part b is half of the dipolar principal value of largest size, so an axial tensor has a + 2b along its axis and a − b across it. At g = 2, 28.0 MHz splits a line by 1 mT. Vzz is the electric field gradient's principal value of largest size, and η is |Vxx − Vyy|/|Vzz|. In the methods other than HSE06, b and Vzz are from the principal values whose axes lie nearest to HSE06's. An atom's spin is the net spin, in electrons, of all the space that is nearer to it than to any other atom, so a vacancy's is shared among its neighbours. The parts by angular momentum are those within its PAW sphere, which misses much of a diffuse orbital and can take in some of a neighbour's. Places are in Å from the defect's middle. They and the axes are in the Cartesian frame of the primitive cell below. A small v is a vacancy.", "notes": ["The quadrupole coupling of Al may be somewhat too small, through its PAW file."], "structure_in_HSE06": {"in_words": "One Y lies 0.44 Å from a 6-fold site of Al, with 9 O at 2.07 to 3.04 Å. A 4-fold site of O is empty, 1.53 Å from the Y.", "atoms_as_element_x_y_z_spin": ["Y -0.73 -0.05 0.23 0.24", "Al 1.55 -1.56 -1.16 0.24", "Al 1.54 1.35 -1.59 0.14", "O -1.98 1.53 -0.26 0.00", "O -1.79 -1.77 -0.25 0.00", "Al 1.58 1.43 1.24 0.08", "O -0.17 -1.39 1.97 0.01", "O -0.09 1.24 1.99 0.00", "O -2.40 -0.04 1.96 0.01", "O 0.72 2.48 -0.19 0.03", "O 2.89 1.30 -0.21 0.05", "O -0.19 1.33 -2.25 0.02"]}, "spin_on_all_atoms_by_element": {"HSE06": {"Al": 0.48, "O": 0.28, "Y": 0.24}, "DD-PBE0": {"Al": 0.48, "O": 0.28, "Y": 0.24}, "r²SCAN": {"Al": 0.47, "O": 0.29, "Y": 0.24}, "PBEsol": {"Al": 0.47, "O": 0.3, "Y": 0.23}}, "isotopes": {"⁸⁹Y": {"I": "1/2", "γ/2π_MHz/T": -2.095, "natural_abundance_percent": 100.0, "tests_on_radicals": {"with pure d spin": "none", "with s-like spin": {"all_electron_a_in_HSE06_MHz": -782, "VASP's_error_percent": {"HSE06": 3, "r²SCAN": 4, "PBEsol": 3}}, "VASP's_error_in_b_in_HSE06_percent": 8}}, "²⁷Al": {"I": "5/2", "γ/2π_MHz/T": 11.103, "Q_barn": 0.1466, "natural_abundance_percent": 100.0, "tests_on_radicals": {"with s-like spin": {"all_electron_a_in_HSE06_MHz": 640, "VASP's_error_percent": {"HSE06": -1, "r²SCAN": -5, "PBEsol": 0}}, "with pure p spin": {"all_electron_a_in_HSE06_MHz": -118, "VASP's_error_percent": {"HSE06": 4, "r²SCAN": 11, "PBEsol": -4}}, "VASP's_error_in_b_in_HSE06_percent": 0}}, "¹⁷O": {"I": "5/2", "γ/2π_MHz/T": -5.774, "Q_barn": -0.0256, "natural_abundance_percent": 0.038, "tests_on_radicals": {"with s-like spin": {"all_electron_a_in_HSE06_MHz": -275, "VASP's_error_percent": {"HSE06": 3, "r²SCAN": 15, "PBEsol": 6}}, "with pure p spin": {"all_electron_a_in_HSE06_MHz": -58.8, "VASP's_error_percent": {"HSE06": 5, "r²SCAN": 69, "PBEsol": 19}}, "VASP's_error_in_b_in_HSE06_percent": 2}}}, "about_the_shells": "No symmetry was imposed on the runs. The approximate point group has those of the crystal's operations that keep the nearby atoms within 0.07 Å (0.2 Å in a flexible network, if its bonds match), and the main spins and their couplings within 15%, in HSE06 or on a mesh if one was run. Spins and tensors are averaged over it, since the supercell and its k-point often have less symmetry than the defect. Where they split like nuclei by more than that, the group found is too low. A shell is the nuclei of one element that lie about as far from the defect's middle and whose principal values match within about 5% of the largest, by symmetry or by chance. Its values are their mean, and its place, neighbours and axis are those of one of them. Only the defect's own atoms, those with the most spin and the most strongly coupled are given, and none that lies nearly as close to the defect's image in the next cell. The values are for one frozen structure, whose spin can be gathered on fewer atoms than ESR finds. A real centre that hops or tunnels between like distortions shows their average, and one on another of the host's sites may differ.", "approximate_point_group": "C1", "shells": [{"nucleus": "⁸⁹Y", "count": 1, "role": "the defect's own", "place_Å": "-0.73 -0.05 0.23", "from_the_nearest_atom_with_the_most_spin_Å": 3.06, "neighbours": "9 O at 2.07 to 3.04 Å", "spin_on_each_atom": {"HSE06": 0.237, "DD-PBE0": 0.237, "r²SCAN": 0.236, "PBEsol": 0.23}, "spin_in_its_sphere_in_HSE06": {"s": 0.028, "p": 0.083, "d": 0.114, "f": 0.005}, "isotropic_a_MHz": {"HSE06": -140, "DD-PBE0": -142, "r²SCAN": -143, "PBEsol": -133}, "axial_b_MHz": {"HSE06": -12.4, "DD-PBE0": -12.5, "r²SCAN": -13.1, "PBEsol": -12.3}, "principal_values_in_HSE06_MHz": [-165, -128, -127], "axis_of_b_in_HSE06": "0.96 -0.03 -0.28"}, {"nucleus": "²⁷Al", "count": 1, "role": "the one with the most spin in HSE06", "place_Å": "1.55 -1.56 -1.16", "neighbours": "5 O at 1.82 to 1.95 Å", "spin_on_each_atom": {"HSE06": 0.244, "DD-PBE0": 0.245, "r²SCAN": 0.242, "PBEsol": 0.232}, "spin_in_its_sphere_in_HSE06": {"s": 0.02, "p": 0.035, "d": 0.014}, "isotropic_a_MHz": {"HSE06": 178, "DD-PBE0": 176, "r²SCAN": 184, "PBEsol": 188}, "axial_b_MHz": {"HSE06": 16.2, "DD-PBE0": 16.3, "r²SCAN": 16.2, "PBEsol": 15.7}, "principal_values_in_HSE06_MHz": [211, 162, 162], "axis_of_b_in_HSE06": "-0.38 0.77 0.51", "quadrupole_coupling_eQVzz/h_MHz": {"HSE06": 3.64, "DD-PBE0": 3.67, "r²SCAN": 3.22, "PBEsol": 3.53}, "η_in_HSE06": 0.84}, {"nucleus": "²⁷Al", "count": 1, "place_Å": "1.54 1.35 -1.59", "from_the_nearest_atom_with_the_most_spin_Å": 2.94, "neighbours": "5 O at 1.79 to 1.98 Å", "spin_on_each_atom": {"HSE06": 0.136, "DD-PBE0": 0.137, "r²SCAN": 0.134, "PBEsol": 0.131}, "spin_in_its_sphere_in_HSE06": {"s": 0.006, "p": 0.015, "d": 0.01}, "isotropic_a_MHz": {"HSE06": 48.1, "DD-PBE0": 46.8, "r²SCAN": 48.7, "PBEsol": 57.8}, "axial_b_MHz": {"HSE06": 8.17, "DD-PBE0": 8.17, "r²SCAN": 8.07, "PBEsol": 8.12}, "principal_values_in_HSE06_MHz": [64.4, 40.0, 39.8], "axis_of_b_in_HSE06": "0.41 0.68 -0.61", "quadrupole_coupling_eQVzz/h_MHz": {"HSE06": 4.39, "DD-PBE0": 4.44, "r²SCAN": 4.1, "PBEsol": 4.18}, "η_in_HSE06": 0.61}, {"nucleus": "¹⁷O", "count": 1, "place_Å": "2.19 -0.18 -2.39", "from_the_nearest_atom_with_the_most_spin_Å": 1.95, "neighbours": "4 Al at 1.85 to 1.99 Å", "spin_on_each_atom": {"HSE06": 0.042, "DD-PBE0": 0.042, "r²SCAN": 0.043, "PBEsol": 0.042}, "spin_in_its_sphere_in_HSE06": {"s": 0.004, "p": 0.028}, "isotropic_a_MHz": {"HSE06": -38.1, "DD-PBE0": -38.7, "r²SCAN": -40.6, "PBEsol": -35.9}, "core's_part_of_a_in_HSE06_MHz": 4.3, "axial_b_MHz": {"HSE06": -6.18, "DD-PBE0": -6.23, "r²SCAN": -6.61, "PBEsol": -6.0}, "principal_values_in_HSE06_MHz": [-50.5, -32.0, -31.9], "axis_of_b_in_HSE06": "-0.48 0.01 0.88", "quadrupole_coupling_eQVzz/h_MHz": {"HSE06": 2.73, "DD-PBE0": 2.73, "r²SCAN": 2.65, "PBEsol": 2.58}, "η_in_HSE06": 0.48}, {"nucleus": "¹⁷O", "count": 1, "place_Å": "2.89 1.30 -0.21", "from_the_nearest_atom_with_the_most_spin_Å": 3.29, "neighbours": "4 Al at 1.87 to 1.96 Å", "spin_on_each_atom": {"HSE06": 0.051, "DD-PBE0": 0.051, "r²SCAN": 0.052, "PBEsol": 0.052}, "spin_in_its_sphere_in_HSE06": {"s": 0.004, "p": 0.026}, "isotropic_a_MHz": {"HSE06": -31.4, "DD-PBE0": -31.9, "r²SCAN": -34.2, "PBEsol": -30.2}, "core's_part_of_a_in_HSE06_MHz": 4.21, "axial_b_MHz": {"HSE06": -5.94, "DD-PBE0": -5.98, "r²SCAN": -6.46, "PBEsol": -5.88}, "principal_values_in_HSE06_MHz": [-43.3, -25.5, -25.4], "axis_of_b_in_HSE06": "0.85 0.52 0.09", "quadrupole_coupling_eQVzz/h_MHz": {"HSE06": 2.22, "DD-PBE0": 2.22, "r²SCAN": 2.14, "PBEsol": 2.08}, "η_in_HSE06": 0.47}, {"nucleus": "²⁷Al", "count": 1, "place_Å": "1.58 1.43 1.24", "from_the_nearest_atom_with_the_most_spin_Å": 3.83, "neighbours": "5 O at 1.75 to 1.97 Å", "spin_on_each_atom": {"HSE06": 0.082, "DD-PBE0": 0.082, "r²SCAN": 0.08, "PBEsol": 0.084}, "spin_in_its_sphere_in_HSE06": {"s": 0.003, "p": 0.008, "d": 0.006}, "isotropic_a_MHz": {"HSE06": 23.6, "DD-PBE0": 22.1, "r²SCAN": 24.4, "PBEsol": 32.9}, "axial_b_MHz": {"HSE06": 4.86, "DD-PBE0": 4.78, "r²SCAN": 4.8, "PBEsol": 5.21}, "principal_values_in_HSE06_MHz": [33.3, 18.8, 18.7], "axis_of_b_in_HSE06": "0.38 0.69 0.62", "quadrupole_coupling_eQVzz/h_MHz": {"HSE06": 5.9, "DD-PBE0": 5.98, "r²SCAN": 5.58, "PBEsol": 5.6}, "η_in_HSE06": 0.62}, {"nucleus": "¹⁷O", "count": 1, "place_Å": "0.72 2.48 -0.19", "from_the_nearest_atom_with_the_most_spin_Å": 4.24, "neighbours": "4 Al at 1.91 to 1.98 Å", "spin_on_each_atom": {"HSE06": 0.033, "DD-PBE0": 0.033, "r²SCAN": 0.033, "PBEsol": 0.033}, "spin_in_its_sphere_in_HSE06": {"s": 0.003, "p": 0.018}, "isotropic_a_MHz": {"HSE06": -24.3, "DD-PBE0": -24.4, "r²SCAN": -26.7, "PBEsol": -24.2}, "core's_part_of_a_in_HSE06_MHz": 2.87, "axial_b_MHz": {"HSE06": -4.21, "DD-PBE0": -4.25, "r²SCAN": -4.52, "PBEsol": -4.12}, "principal_values_in_HSE06_MHz": [-32.7, -20.1, -20.0], "axis_of_b_in_HSE06": "-0.10 0.99 -0.05", "quadrupole_coupling_eQVzz/h_MHz": {"HSE06": 2.9, "DD-PBE0": 2.9, "r²SCAN": 2.84, "PBEsol": 2.74}, "η_in_HSE06": 0.34}, {"nucleus": "¹⁷O", "count": 1, "place_Å": "-0.02 -1.41 -2.29", "from_the_nearest_atom_with_the_most_spin_Å": 1.94, "neighbours": "4 Al at 1.88 to 2.09 Å", "spin_on_each_atom": {"HSE06": 0.03, "DD-PBE0": 0.03, "r²SCAN": 0.03, "PBEsol": 0.03}, "spin_in_its_sphere_in_HSE06": {"s": 0.002, "p": 0.018}, "isotropic_a_MHz": {"HSE06": -18.5, "DD-PBE0": -18.8, "r²SCAN": -19.9, "PBEsol": -17.1}, "core's_part_of_a_in_HSE06_MHz": 2.88, "axial_b_MHz": {"HSE06": -4.06, "DD-PBE0": -4.11, "r²SCAN": -4.29, "PBEsol": -3.8}, "principal_values_in_HSE06_MHz": [-26.6, -14.4, -14.4], "axis_of_b_in_HSE06": "0.37 0.46 0.81", "quadrupole_coupling_eQVzz/h_MHz": {"HSE06": 1.18, "DD-PBE0": 1.18, "r²SCAN": 1.07, "PBEsol": 1.04}, "η_in_HSE06": 0.73}], "agreement_between_methods": {"about": "Each is against HSE06. The overlap is 1 − Σ|s − s′|/Σ(|s| + |s′|) over all atoms, and is 1 where their spins are the same. The counts and the mean are over the shells above that have a principal value of 5 MHz or more in HSE06, and the mean is of the changes' sizes, in the principal value whose axis lies nearest to that of HSE06's largest.", "DD-PBE0": {"overlap_of_the_atoms'_spins": 1.0, "shells_with_the_same_sign_of_a": "8 of 8", "same_strongest_shell": true, "mean_change_in_the_largest_principal_value_percent": 2}, "r²SCAN": {"overlap_of_the_atoms'_spins": 0.99, "shells_with_the_same_sign_of_a": "8 of 8", "same_strongest_shell": true, "mean_change_in_the_largest_principal_value_percent": 5}, "PBEsol": {"overlap_of_the_atoms'_spins": 0.98, "shells_with_the_same_sign_of_a": "8 of 8", "same_strongest_shell": true, "mean_change_in_the_largest_principal_value_percent": 9}}, "host_crystal": {"space_group": "R-3c", "primitive_cell_Å": ["-4.7596 0.0000 0.0000", "2.3798 -4.1219 0.0000", "-2.3798 1.3740 4.3321"], "supercell_matrix": [[-2, -3, -1], [0, 2, -1], [3, 0, -1]], "nearest_image_Å": 12.7}, "run_times": ["a rough start in PBEsol or PBEsol+U, an HSE06 relaxation, and the couplings in HSE06 and then in the three other methods, in VASP (189 atoms): 4,996 s on 16 vCPUs (AMD EPYC)."]}